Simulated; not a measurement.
{"material": "amorphous Al₇₀Hf₂₂Si₈ oxynitride with 34% N", "nominal_atomic_percent": {"Al": 29.04, "Hf": 9.13, "N": 19.89, "O": 38.62, "Si": 3.32}, "how_its_cells_were_made": "The learned potential PET-MAD-S 1.6 cooled 6 melts of about 100 atoms (starting temperature 3900 to 4400 K) at 85 to 98 K/ps, with its pressure corrected to DFT's, to 45% of their starting temperature, and then to 300 K in a few ps. VASP, in r²SCAN+rVV10 without spin, then relaxed each glass's atoms and volume at 0 K. Springs kept the hot anions from pairing. So fast a quench leaves more disorder than a real glass has, and the composition may really crystallise or unmix.", "cell": "Number 1 of 6. One cell's values scatter about the glass's.", "atoms_in_the_cell": {"Al": 30, "Hf": 9, "N": 20, "O": 39, "Si": 3}, "structure": {"method": "A learned potential's quench, last relaxed in r²SCAN+rVV10 by our DFT code.", "cubic_cell_side_angstrom": 10.34, "positions_angstrom": {"Al": [[2.94, 0.84, 5.88], [8.93, 8.03, 2.21], [5.11, 8.76, 5.52], [6.35, 7.09, 3.44], [0.18, 1.98, 4.2], [4.29, 0.36, 0.31], [6.22, 5.74, 6.44], [4.4, 2.67, 8.34], [7.77, 2.67, 6.09], [3.18, 7.78, 9.92], [8.38, 7.06, 8.75], [2.02, 1.09, 9.13], [6.39, 8.18, 0.38], [0.8, 6.03, 9.29], [9.83, 9.34, 9.63], [3.62, 9.34, 7.65], [5.77, 5.24, 9.5], [9.29, 5.2, 3.43], [1.06, 7.62, 7.49], [6.77, 0.83, 1.1], [4.22, 6.17, 1.52], [3.93, 1.85, 2.75], [8.74, 5.44, 0.76], [9.93, 3.34, 9.12], [8.92, 4.96, 6.5], [1.4, 6.93, 2.11], [2.0, 8.35, 4.91], [1.83, 4.06, 3.12], [1.34, 5.4, 5.72], [3.17, 5.7, 8.14]], "Hf": [[8.92, 7.64, 5.41], [2.82, 3.84, 0.22], [7.33, 9.92, 7.9], [9.52, 2.57, 1.61], [4.02, 5.53, 4.4], [10.23, 1.41, 6.99], [1.33, 9.88, 1.78], [6.11, 3.86, 2.09], [7.71, 0.27, 4.25]], "N": [[1.37, 5.75, 7.49], [8.0, 6.54, 7.04], [3.34, 9.36, 5.62], [4.85, 4.56, 0.62], [8.48, 2.58, 10.07], [3.42, 0.11, 2.13], [3.57, 1.84, 9.81], [9.25, 3.32, 7.3], [7.58, 8.59, 9.41], [10.25, 7.64, 8.94], [5.71, 9.71, 1.18], [9.91, 6.43, 1.95], [9.36, 10.32, 8.11], [8.14, 4.26, 2.06], [9.0, 1.54, 5.17], [0.06, 3.6, 3.29], [2.53, 5.92, 9.96], [9.98, 5.71, 5.15], [2.67, 5.62, 2.49], [5.5, 6.97, 5.17]], "O": [[7.99, 1.13, 2.32], [7.38, 5.94, 9.95], [7.2, 7.64, 1.88], [3.31, 3.98, 8.48], [3.76, 9.46, 9.51], [1.31, 1.4, 5.43], [2.7, 2.89, 2.11], [4.48, 7.79, 2.7], [4.3, 1.97, 6.72], [5.5, 5.67, 2.82], [6.48, 0.96, 9.67], [7.6, 9.3, 5.91], [6.04, 3.47, 8.8], [0.35, 1.07, 2.67], [2.53, 6.69, 5.19], [7.35, 4.38, 5.81], [6.39, 1.98, 5.05], [2.33, 4.21, 4.83], [5.48, 1.93, 1.73], [0.7, 3.32, 0.43], [2.09, 8.11, 0.94], [3.81, 1.6, 4.49], [0.52, 8.35, 5.98], [5.7, 9.63, 3.94], [7.97, 6.55, 3.97], [0.93, 2.3, 8.49], [8.84, 9.0, 3.72], [4.84, 4.3, 5.87], [9.71, 5.08, 9.61], [7.18, 1.68, 7.5], [1.05, 0.06, 10.17], [5.09, 5.9, 7.97], [5.36, 9.33, 7.23], [1.31, 8.38, 3.28], [2.36, 0.31, 7.59], [4.87, 7.19, 0.14], [2.81, 7.79, 8.06], [4.82, 3.47, 3.63], [9.69, 9.17, 1.1]], "Si": [[4.89, 2.7, 5.23], [7.22, 2.31, 9.02], [4.74, 9.39, 2.55]]}}, "density": {"method": "The volume that VASP's r²SCAN+rVV10 gave after the learned potential's quench.", "known_error": "It was 4% from the measured density (root mean square) in 45 oxide glasses and dense films.", "g_per_cm3": 5.11}, "thermal_conductivity": {"method": "Calculated by the harmonic theory of Allen and Feldman, in r²SCAN+rVV10 without spin, by our plane-wave PAW DFT code. That relaxed the cell's atoms again at its volume, to 0.003 eV/Å, and found its force constants by perturbation theory, at 500 eV and Γ. They were interpolated to 4×4×4 wavevectors, with the long-ranged forces of the Born charges. A mode's diffusivity sums its couplings to the others by the heat flux, and we gave that sum's delta function a Gaussian's standard deviation of 1.5 meV, which is four spacings of the lower half of the modes. The modes have Bose–Einstein statistics, and the structure is frozen at every temperature. Anharmonicity, the long free paths of sound waves, any electrons' heat and a film's interfaces are left out.", "known_error": "It usually reads low, and it failed its check on films. For about 55 bulk oxide glasses at room temperature, it gave a median 0.8 of the measured value, and 0.65 to 1.1 for eight in ten. About a quarter of those were measured as diffusivities, which we multiplied by our own heat capacities. For 19 oxide and nitride films the median was 0.8 too, but that range was 0.5 to 1.6, and it predicted the changes between one laboratory's films no better than assuming none. In–Zn and In–Ga–Zn oxides read 0.45 to 0.75, and no oxide of Hf or Zr could be checked. Other temperatures are nearly unchecked, and the cold values can be much lower still, as Si₃N₄'s was at 100 K.", "at_300_k_w_per_m_k": 1.1, "along_x_y_and_z_at_300_k_w_per_m_k": [1.12, 1.01, 1.16], "by_temperature_w_per_m_k": {"100 K": 0.394, "150 K": 0.637, "200 K": 0.834, "250 K": 0.985, "300 K": 1.1, "400 K": 1.24, "500 K": 1.33, "600 K": 1.38}}, "dielectric_response": {"method": "Perturbation theory in r²SCAN+rVV10 by our DFT code, on a shifted 2×2×2 mesh, with the ions' part from the harmonic modes at Γ. One soft mode can dominate that part in a cell.", "known_error": "These weren't themselves checked against measurements. In 356 oxide cells both constants were a median 2% above those of a method in VASP, whose static constant erred by about 25% against measured oxides. That one was 1.6 to 1.8 times too high for five of nine films with much La or Zr, and only 0.4 to 0.6 of the four highest measured constants, those of Nb₂O₅, SrTa₂O₆, LaLuO₃ and a bismuth borate.", "electronic_dielectric_constant": 3.93, "static_dielectric_constant": 13.1, "mean_born_charges_e": {"Al": 2.79, "Hf": 4.62, "N": -2.53, "O": -2.19, "Si": 3.47}}, "run_times": ["r²SCAN+rVV10 relaxation, perturbation theory with a field and Allen–Feldman sums in our DFT code (101 atoms): 422 s on 16 vCPUs (AMD EPYC)."]}